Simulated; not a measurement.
{"formula": "KF", "space_group": "Fm-3m", "property": "the optical frequencies, with the atoms that move in each", "method": {"name": "lattice dynamics at Γ, starting from the crystal as relaxed in r²SCANh", "program": "our DFT code", "run_in": "r²SCANh", "as_run": ["Our DFT code calculated the vibrations at Γ by perturbation theory in r²SCANh, for the relaxed crystal."], "in_general": "The harmonic frequencies at the zone centre of the primitive cell are calculated in the ground state's own method and magnetic order, for a metal or an insulator. They leave out the longitudinal shift, anharmonicity and the rest of the zone, so they can't show that a crystal is stable. Against 15 or more crystals' measurements, r²SCAN's and HSE06's highest frequency was typically 2 or 3% off, more if soft. Our DFT code gives the force constants, or VASP the forces on displaced atoms, from which our own scripts take them. The scripts impose the crystal's symmetry and the acoustic sum rule, and find the modes."}, "notes": ["Our DFT code calculated the vibrations at Γ by perturbation theory in r²SCANh, for the relaxed crystal."], "structure": {"cell": {"a": 5.31}, "sites": [["K", "4a", 0, 0, 0], ["F", "4b", 0.5, 0.5, 0.5]], "relaxed_in": "r²SCANh", "starting_structure": "a measured one from the Crystallography Open Database"}, "values": {"lowest_optical_vibration_at_Γ_in_cm⁻¹": 195, "highest_vibration_at_Γ_without_the_longitudinal_shift_in_cm⁻¹": 195}, "notes_on_the_results": {"notes": ["Optical vibrations at Γ in cm⁻¹: 195 (×3). Its kinetic energy is 67% F and 33% K. In a polar crystal these are the transverse frequencies.", "Each element's frequency in cm⁻¹, if one of its atoms moved in every primitive cell, all in step, with the other atoms held, as a root mean square over sites and directions: K 111 and F 160. That leaves out the forces between an atom and its own copies, the nearest 3.8 Å away, so an atom that moved alone could be far faster. The root mean square of all the frequencies at Γ, with the three acoustic ones as zero, is 138 cm⁻¹."]}, "run_times": {"this_calculation": ["Our DFT code, r²SCANh DFPT Γ-point phonons with their ground state (2 atoms, 6×6×6 k-mesh): 51 s on 16 vCPUs (Intel Xeon)."]}}